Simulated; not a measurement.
{"formula": "ZrPd3", "space_group": "P6_3/mmc", "property": "dilute substitutional solute", "of": {"solute": "Ir"}, "method": {"name": "r²SCAN supercell, relaxed in a fixed cell and corrected for its strain", "program": "dft", "known_error": "In pure non-magnetic metals, plain r²SCAN missed 22 measured heats of solution by 0.13 eV on average and up to 0.5, 32 changes of volume by 0.6 Å³ and up to 3.8, with transition metals' the worst, and 18 bindings with a vacancy by 0.07 eV and up to 0.2, and all three heats at saturation were 0.3 to 0.7 eV too high; no compound was checked."}, "notes": ["One atom of Ir took the place of one of Pd or Zr in a supercell of 48 atoms that repeats every 9.3 Å, and the atoms were relaxed in the fixed cell. Each of four unlike sites was calculated.", "An element's sites are numbered in the order in which the structure lists them."], "values": {"replaces": "Pd", "site": ["Pd", "6h", 0.8304, 0.6608, 0.25], "heat_of_solution_from_its_element_eV": -1.03, "chemical_potential_of_the_replaced_atom_for_that_heat_from_its_element_eV": -1.0, "heat_of_solution_at_saturation_eV": -0.09, "change_of_volume_Å3_per_solute_atom": -0.7}, "structure": {"cell": {"a": 5.643, "c": 9.282}, "sites": [["Zr", "2a", 0, 0, 0], ["Zr", "2c", "1/3", "2/3", 0.25], ["Pd", "6g", 0.5, 0, 0], ["Pd", "6h", 0.8304, 0.6608, 0.25]], "relaxed_in": "r²SCAN", "starting_structure": "a measured one from the Crystallography Open Database"}, "ground_state": {"method": "r²SCAN", "program": "dft", "energy_above_hull_meV_per_atom": 0, "magnetic_order": "none"}, "notes_on_the_results": {"notes": ["Its heat of solution on Pd2 is −1.03 eV, counted from fcc Ir (space group Fm-3m), so dissolving it gives off heat. That is for the growth of the host that favours the solute most, with a chemical potential, counted from the element at 0 K, of −1.00 eV for Pd, in equilibrium with solid Zr₇Pd₁₀ (structure by analogy). The heat would be −1.02 eV on Pd1, 1.40 eV on Zr2 and 1.49 eV on Zr1, in the growth that favours each. So those differences needn't be site preferences. The Ir prefers the site of Pd2 to that of Zr2 by 4.94 eV where the host is grown poorest in Pd, and the site of Pd2 to that of Zr2 by 1.59 eV where it is poorest in Zr. At saturation the heat on Pd2 is −0.09 eV, with chemical potentials, counted from the elements at 0 K, of −0.10 eV for Ir and −0.16 eV for Pd, in equilibrium with solid ZrIr₃ from the Materials Project. With little or no cost even then, it may dissolve far beyond the dilute limit, or form a compound that isn't listed.", "With the Ir on Pd2, relaxing moves the nearest atoms: 8 Pd by 0.01 Å outwards on average; 4 Zr by 0.06 Å inwards. The Ir stays on the site, and as nearest neighbours has 4 Zr at 2.76 to 2.79 Å and 8 Pd at 2.77 to 2.89 Å. By the cell's stress and the host's bulk modulus, each atom of Ir would shrink the crystal by 0.7 Å³, or 4% of a mean atom's volume. The Ir has next to no moment.", "On Pd1 the Ir would change the volume by −0.9 Å³, has next to no moment, and has 4 Zr at 2.76 Å and 8 Pd at 2.84 Å. On Zr2 it would change the volume by −4.0 Å³, has a moment of 1.31 μB, and has 12 Pd at 2.82 Å. On Zr1 it would change the volume by −4.5 Å³, has a moment of 0.77 μB, and has 12 Pd at 2.82 Å.", "No site between the atoms was calculated. Each cell was relaxed again after the Ir had been pushed 0.3 Å off its place, so that no symmetry could hold it. That gained no more than 0.02 eV. A lower form may still have been missed. Zero-point motion and the entropy of vibrations are left out."]}, "run_times": {"this_property": ["Choice of a supercell: 3 s on 16 vCPUs (AMD EPYC).", "r²SCAN single point, 11 runs: from 13 s (16 atoms, 756 k-points) to 3.1 min (48 atoms, 252 k-points, spin-polarised) on 16 vCPUs (AMD EPYC), summing to 14 min.", "r²SCAN relaxation in a fixed cell, 14 runs (48 atoms, 3×3×3 k-mesh): from 20 s (3 steps) to 10 min (spin-polarised, 5 steps) on 16 vCPUs, summing to 24 min.", "Together these used 10 vCPU-hours.", "Its runs, timed or not, include those on the perfect crystal, but not any shared ones behind its elements' energies and its competing phases."]}}